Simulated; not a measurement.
{"series": "Binding of H₃SiO₄⁻, to give Co(II) with n × silicate, at a net charge of +2 − n", "what_changes": "the number of ligands, n", "about": "These values are gathered from the members' own records, and the series may have further members that aren't given here. A pair of members is compared in the methods that have both. The methods disagree on it if two put it in opposite orders, each by more than any stated margin, and it's otherwise too close to tell if one is within that margin. Signs are counted likewise. A percentage is null where the mean size is within the margin. Agreement between methods doesn't show that they're right.", "quantities": [{"quantity": "log₁₀ K of binding, with 12 outer waters", "methods_and_checks": ["Single points in def2-TZVPD and SMD water, with any CCSD(T) in a local approximation (DLPNO) and near its basis limit, on B3LYP-D4's structures and vibrations of the lowest forms that a learned potential proposed, at 25 °C. Any CCSD(T) has ωB97M-V's outer waters. All methods share their arrangements, which scatter by about 6 kJ/mol a solute, so small differences between members may be chance. Against 553 binding constants that were measured, or follow from measured constants, ωB97M-V's values with 12 outer waters were 2.5 powers of ten off on average (50% of their mean size), with a mean error of +1.8. The other methods' average misses were: PBE0-D3(BJ) 3.3, r²SCAN-D4 2.9, CCSD(T) 2.5 (on 131). Between like-charged cases that differ only in the ion or the ligand, the 2741 changes were off by 67% of their measured mean size, and 92% of the 1754 of a power of ten or more had the right sign. Within one oxidation state, the 2708 changes were off by 67% of their measured mean size, and 92% of the 1736 of a power of ten or more had the right sign. The check of ωB97M-V, whose marks were 2 powers of ten, 50% and 85%, was missed."], "members": [{"member": "n = 1", "note": "[Co(H₂O)₆]²⁺ + H₃SiO₄⁻ ⇌ [Co(H₃SiO₄)(H₂O)₅]⁺ + H₂O.", "ωB97M-V": 3.5, "PBE0-D3(BJ)": 3.5, "r²SCAN-D4": 3.2}, {"member": "n = 2", "note": "[Co(H₃SiO₄)(H₂O)₅]⁺ + H₃SiO₄⁻ ⇌ [Co(H₃SiO₄)₂(H₂O)₄] + H₂O.", "ωB97M-V": 5.2, "PBE0-D3(BJ)": 4.6, "r²SCAN-D4": 4.6}], "agreement": {"margin": 0.5, "all methods": {"on_each_member's_sign": {"agree": 2, "disagree": 0}, "on_each_pair's_order": {"agree": 1, "disagree": 0}}, "PBE0-D3(BJ) against ωB97M-V": {"on_each_member's_sign": {"agree": 2, "disagree": 0}, "on_each_pair's_order": {"agree": 1, "disagree": 0}, "mean_difference": -0.3, "mean_absolute_difference_as_percent_of_the_mean_size": 6.9, "mean_absolute_difference_in_changes_between_members_as_percent_of_their_mean_size": 35.3}, "r²SCAN-D4 against ωB97M-V": {"on_each_member's_sign": {"agree": 2, "disagree": 0}, "on_each_pair's_order": {"agree": 1, "disagree": 0}, "mean_difference": -0.45, "mean_absolute_difference_as_percent_of_the_mean_size": 10.3, "mean_absolute_difference_in_changes_between_members_as_percent_of_their_mean_size": 17.6}}}, {"quantity": "log₁₀ K of binding, with no outer waters", "methods_and_checks": ["Single points in def2-TZVPD and SMD water, with any CCSD(T) in a local approximation (DLPNO) and near its basis limit, on B3LYP-D4's structures and vibrations of the lowest forms that a learned potential proposed, at 25 °C. Each species' form was chosen by ωB97M-V, allowing for outer waters, and so needn't be its lowest without them, or in another method. Against 553 binding constants that were measured, or follow from measured constants, ωB97M-V's values with no outer waters were 9.3 powers of ten off on average (185% of their mean size), with a mean error of +9.3. The other methods' average misses were: PBE0-D3(BJ) 10.0, r²SCAN-D4 10.1, LC-ωPBE-D3(BJ) 10.4, CCSD(T) 9.1 (on 188). Between like-charged cases that differ only in the ion or the ligand, the 2741 changes were off by 121% of their measured mean size, and 93% of the 1754 of a power of ten or more had the right sign. Within one oxidation state, the 2708 changes were off by 120% of their measured mean size, and 93% of the 1736 of a power of ten or more had the right sign. The check of ωB97M-V, whose marks were 2 powers of ten, 50% and 85%, was missed."], "members": [{"member": "n = 1", "note": "[Co(H₂O)₆]²⁺ + H₃SiO₄⁻ ⇌ [Co(H₃SiO₄)(H₂O)₅]⁺ + H₂O.", "ωB97M-V": 9.4, "PBE0-D3(BJ)": 9.9, "r²SCAN-D4": 10.5, "LC-ωPBE-D3(BJ)": 9.6}, {"member": "n = 2", "note": "[Co(H₃SiO₄)(H₂O)₅]⁺ + H₃SiO₄⁻ ⇌ [Co(H₃SiO₄)₂(H₂O)₄] + H₂O.", "ωB97M-V": 8.3, "PBE0-D3(BJ)": 8.3, "r²SCAN-D4": 8.9, "LC-ωPBE-D3(BJ)": 8.6}], "agreement": {"margin": 0.5, "all methods": {"on_each_member's_sign": {"agree": 2, "disagree": 0}, "on_each_pair's_order": {"agree": 1, "disagree": 0}}, "PBE0-D3(BJ) against ωB97M-V": {"on_each_member's_sign": {"agree": 2, "disagree": 0}, "on_each_pair's_order": {"agree": 1, "disagree": 0}, "mean_difference": 0.25, "mean_absolute_difference_as_percent_of_the_mean_size": 2.8, "mean_absolute_difference_in_changes_between_members_as_percent_of_their_mean_size": 45.5}, "r²SCAN-D4 against ωB97M-V": {"on_each_member's_sign": {"agree": 2, "disagree": 0}, "on_each_pair's_order": {"agree": 1, "disagree": 0}, "mean_difference": 0.85, "mean_absolute_difference_as_percent_of_the_mean_size": 9.6, "mean_absolute_difference_in_changes_between_members_as_percent_of_their_mean_size": 45.5}, "LC-ωPBE-D3(BJ) against ωB97M-V": {"on_each_member's_sign": {"agree": 2, "disagree": 0}, "on_each_pair's_order": {"agree": 1, "disagree": 0}, "mean_difference": 0.25, "mean_absolute_difference_as_percent_of_the_mean_size": 2.8, "mean_absolute_difference_in_changes_between_members_as_percent_of_their_mean_size": 9.1}}}, {"quantity": "the product's shortest bond from the centre to that ligand, in Å", "methods_and_checks": ["B3LYP-D4 in C-PCM water, with no outer waters. Each species' form was chosen by ωB97M-V, allowing for outer waters, and so needn't be its lowest without them, or in another method."], "members": [{"member": "n = 1", "note": "In [Co(H₃SiO₄)(H₂O)₅]⁺.", "B3LYP-D4": 2.004}, {"member": "n = 2", "note": "In [Co(H₃SiO₄)₂(H₂O)₄].", "B3LYP-D4": 2.029}]}]}